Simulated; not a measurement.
{"formula": "Co2TiGa", "space_group": "Fm-3m", "property": "altermagnetism and spin splitting", "method": {"name": "r²SCAN", "program": "dft", "known_error": "Its classing of a given order agreed with a second analysis for all 137 antiferromagnets in our tests, so it is as sure as the calculated order and structure."}, "notes": ["The remaining notes are on the crystal's structure and ground state.", "r²SCAN can give a metal moments that are too large, or that the real one lacks, and can choose the wrong order."], "caution": "The crystal's structure or ground state is in some doubt; see the notes after the results.", "structure": {"cell": {"a": 5.817}, "sites": [["Co", "8c", 0.25, 0.25, 0.25], ["Ti", "4a", 0, 0, 0], ["Ga", "4b", 0.5, 0.5, 0.5]], "relaxed_in": "r²SCAN", "starting_structure": "a measured one from the Crystallography Open Database"}, "values": {"is_altermagnet": false, "largest_spin_moment_within_a_sphere_μB": 1.17}, "ground_state": {"method": "r²SCAN", "program": "dft", "energy_above_hull_meV_per_atom": 0, "magnetic_order": "antiferromagnetic"}, "notes_on_the_results": {"notes": ["In the calculated order, spins are opposed in 1/3 of the Co–Co pairs at 2.91 Å and in 2/3 at 4.11 Å. The real crystal's pattern can be another.", "It isn't an altermagnet, since a translation takes one spin's atoms to the other's, which makes the two spins' bands the same at every k-point. None of the orders that were searched is one.", "The remaining notes are on the crystal's structure and ground state.", "In its magnetic order, a distortion strains the crystal by up to 2.5%, which is averaged out in the structure that is given."]}}